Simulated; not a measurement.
{"formula": "Sr2Ta2O7", "space_group": "Fd-3m", "property": "band gap", "method": {"name": "HSE06, without phonons or spin–orbit coupling, but for the values that name the coupling", "program": "dft", "known_error": "In our tests on 25 oxides of early transition metals to which it gave 2 to 4 eV, HSE06 missed the measured gap, mostly an edge of absorption, by 0.4 eV on average, and was usually too wide."}, "notes": ["The change that spin–orbit coupling makes to the gap is from HSE06 made self-consistent with it."], "caution": "The crystal's structure or ground state is in some doubt; see the notes after the results.", "values": {"band_gap_eV": 3.08, "gap_type": "direct", "valence_top_at": "Γ", "conduction_bottom_at": "Γ", "least_direct_gap_eV": 3.08, "band_gap_with_spin_orbit_eV": 3.02, "least_direct_gap_with_spin_orbit_eV": 3.02}, "measured": ["Measured on Sr2Ta2O7 (Cmcm): band gap 4.6 eV (powder).", "Measured on Sr2Ta2O7 (Cmcm): band gap 4.5 eV.", "Measured on Sr2Ta2O7 (Cmcm): band gap 4.6 eV."], "structure": {"origin_choice": 2, "cell": {"a": 10.64}, "sites": [["Sr", "16c", 0, 0, 0], ["Ta", "16d", 0.5, 0.5, 0.5], ["O", "8a", 0.125, 0.125, 0.125], ["O", "48f", 0.4378, 0.125, 0.125]], "relaxed_in": "r²SCAN", "starting_structure": "a guess, made by putting other elements into another crystal's structure, and relaxing or resizing it with learned potentials"}, "ground_state": {"method": "r²SCAN", "program": "dft", "energy_above_hull_meV_per_atom": 56, "band_gap_eV": 2.07, "band_gap_with_spin_orbit_eV": 2.01, "magnetic_order": "none"}, "notes_on_the_results": {"notes": ["The remaining notes are on the crystal's structure and ground state.", "The crystal lies 56 meV per atom above another structure of this formula, one from the Materials Project in space group Cmc2_1."]}, "run_times": {"this_property": ["HSE06 single point with band energies (22 atoms, 3×3×3 k-mesh, bands at 3 k-points): 25 s on 16 vCPUs (AMD EPYC).", "HSE06 single point (22 atoms, 16 k-points): 10 s on 16 vCPUs (AMD EPYC).", "HSE06+SOC single point (22 atoms, 16 k-points): 63 s on 16 vCPUs (AMD EPYC).", "Together these used 26 vCPU-minutes."]}}